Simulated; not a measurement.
{"formula": "MgMnRu2", "space_group": "P4/mmm", "property": "orbital make-up of the electronic states", "method": {"name": "r²SCAN, with Löwdin's projections of the states", "program": "our DFT code", "known_error": "In our tests on 61 crystals, our DFT code and VASP agreed within 0.05 eV on a centre and 1 point on a share nine times in ten, but another choice of orbitals often changes a share by 10 to 60% of itself, and typically moves a centre by 0.1 eV, or by 0.3 for an early metal's d and 0.7 for a metal's p."}, "notes": ["Our DFT code projects the states on free atoms' orbitals, made orthogonal by Löwdin's method, and our own script averages over energy, so counts and shares are approximate.", "A shell's centre is the mean energy of the middle 80% of its filled states, over all its element's atoms, and its marks are the means around their 10% and 90% points. Its count includes its share of the bonds, so a formally empty shell has one too.", "Energies are from the Fermi level, and states are counted down to −12 eV. A shell may have gaps between its marks, so its centre is a mean and needn't be a level. Weight in a distant band can pull a mark far out, and the centre too.", "Densities of states are of both spins, and are converged to about 5%, except beside narrow peaks and in dips. Those at the Fermi level are averaged over about 0.1 eV, so beside a steep edge they take in its tail.", "The rest of the states lies in shells that aren't named, such as most elements' outer s, or in no orbital, as between the atoms. Most metals' empty p shells aren't projected on, so their neighbours' counts and shares take in part of that weight.", "The remaining notes are on the crystal's structure and ground state.", "r²SCAN can give a metal moments that are too large, or that the real one lacks, and can choose the wrong order."], "structure": {"cell": {"a": 2.988, "c": 6.323}, "sites": [["Mg", "1a", 0, 0, 0], ["Mn", "1b", 0, 0, 0.5], ["Ru", "2h", 0.5, 0.5, 0.2739]], "relaxed_in": "r²SCAN", "starting_structure": "a calculated one from the Alexandria database"}, "values": {"filled_shells": {"Mn 3d": {"electrons_per_atom": 5.5, "centre_eV": -2.75, "lower_mark_eV": -4.6, "upper_mark_eV": -0.8}, "Ru 4d": {"electrons_per_atom": 7.6, "centre_eV": -2.26, "lower_mark_eV": -4.3, "upper_mark_eV": -0.6}}, "states_at_the_fermi_level_per_eV_per_atom": 0.5, "mean_states_per_eV_per_atom_in_ranges_from_the_fermi_level": {"−1.5 to 0 eV": 1.23, "−0.3 to 0 eV": 0.73, "0 to 0.3 eV": 0.46, "0 to 1.5 eV": 0.63}, "shares_at_the_fermi_level_percent": {"Ru 4d": 52, "Mn 3d": 18, "the rest": 30}, "states_at_the_fermi_level_per_eV_per_atom_of_its_element": {"Mn 3d": 0.35, "Ru 4d": 0.52}}, "ground_state": {"method": "r²SCAN", "program": "our DFT code", "energy_above_hull_meV_per_atom": 102, "magnetic_order": "antiferromagnetic"}, "notes_on_the_results": {"notes": ["Within 1.5 eV of the Fermi level the density of states, per eV and atom and averaged over about 0.1 eV, is highest (1.60) at −1.15 eV. It stays above half of that from −2.63 to −0.18 eV, which reaches beyond those 1.5 eV. Within 1.5 eV of the Fermi level it is lowest (0.44) at +0.10 eV."]}, "run_times": {"this_property": ["Our DFT code, r²SCAN single point with density of states (8 atoms, 432 k-points, 2,904-point k-mesh for the density of states, spin-polarised): 21 s on 16 vCPUs (Intel Xeon)."]}}